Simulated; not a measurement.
{"formula": "La3Y2NbN6", "space_group": "C2/m", "property": "plasma frequency and Fermi velocity", "method": {"name": "r²SCAN", "program": "The DFT code and BoltzTraP2 26.3.1", "known_error": "In our tests on 28 metals, its plasma frequencies missed the measured ones by 13% in the median and were mostly too high, most of all in the magnets Fe and FeSn, at 1.7 and 2.6 times the measured."}, "notes": ["BoltzTraP2 interpolated the bands from 336 irreducible k-points. The sums over the Fermi surface are at 300 K, without spin–orbit coupling. The plasma frequency is Drude's, unscreened. All electrons are taken to have one mean free path λ, which isn't calculated. Correlations that make electrons heavier are left out."], "structure": {"cell": {"a": 6.019, "b": 10.417, "c": 6.182, "beta": 108.83}, "sites": [["La", "2a", 0, 0, 0], ["La", "4g", 0, 0.3333, 0], ["Y", "4h", 0, 0.1668, 0.5], ["Nb", "2d", 0, 0.5, 0.5], ["N", "4i", 0.2661, 0, 0.7193], ["N", "8j", 0.2236, 0.3475, 0.7126]], "relaxed_in": "r²SCAN", "starting_structure": "a calculated one from the Alexandria database"}, "values": {"plasma_frequency_eV": 4.06, "rms_fermi_velocity_1e5_m_per_s": 6.51, "resistivity_times_mean_free_path_1e-16_ohm_m2": 20.0, "lowest_plasma_frequency_eV": 4.01, "highest_plasma_frequency_eV": 4.14, "resistivity_times_mean_free_path_along_best_axis_1e-16_ohm_m2": 19.5, "resistivity_times_mean_free_path_along_worst_axis_1e-16_ohm_m2": 20.3}, "ground_state": {"method": "r²SCAN", "program": "dft", "energy_above_hull_meV_per_atom": 62, "magnetic_order": "none"}, "notes_on_the_results": {"notes": ["The plasma frequency is 4.14 eV at 12° from a, 4.03 at 12° from the normal to the ab plane and 4.01 along b, with a root mean square of 4.06. On their own k-mesh, these sums have 0.23 states per eV and atom at the Fermi level.", "The resistivity times λ is 19.5 × 10⁻¹⁶ Ω m² at 17° from the normal to the bc plane, 20.0 along b and 20.3 at 17° from c, with a harmonic mean of 20.0."]}, "run_times": {"this_property": ["r²SCAN single point with band energies, 3 runs (12 atoms, 256 k-points): from 14 s (bands at 129 k-points) to 25 s (bands at 320 k-points) on 16 vCPUs (AMD EPYC), summing to 59 s.", "BoltzTraP2, band interpolation and Boltzmann transport, 2 runs (12 atoms): 5 s (3 bands, 129 irreducible k-points) and 5 s (4 bands, 336 irreducible k-points) on 4 vCPUs (Intel Xeon).", "Together these used 16 vCPU-minutes."]}}